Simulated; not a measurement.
{"formula": "La2ScAu3Ge4", "space_group": "P-4m2", "property": "plasma frequency and Fermi velocity", "method": {"name": "r²SCAN", "program": "The DFT code and BoltzTraP2 26.3.1", "known_error": "In our tests on 28 metals, its plasma frequencies missed the measured ones by 13% in the median and were mostly too high, most of all in the magnets Fe and FeSn, at 1.7 and 2.6 times the measured."}, "notes": ["BoltzTraP2 interpolated the bands from 11352 irreducible k-points. The sums over the Fermi surface are at 300 K, without spin–orbit coupling. The plasma frequency is Drude's, unscreened. All electrons are taken to have one mean free path λ, which isn't calculated. Correlations that make electrons heavier are left out."], "values": {"plasma_frequency_eV": 2.61, "rms_fermi_velocity_1e5_m_per_s": 4.77, "resistivity_times_mean_free_path_1e-16_ohm_m2": 43.1, "lowest_plasma_frequency_eV": 1.06, "highest_plasma_frequency_eV": 3.1, "resistivity_times_mean_free_path_along_best_axis_1e-16_ohm_m2": 31.5, "resistivity_times_mean_free_path_along_worst_axis_1e-16_ohm_m2": 166}, "structure": {"cell": {"a": 4.434, "c": 10.987}, "sites": [["La", "2g", 0, 0.5, 0.2633], ["Sc", "1a", 0, 0, 0], ["Au", "1b", 0.5, 0.5, 0], ["Au", "2g", 0, 0.5, 0.6252], ["Ge", "1c", 0.5, 0.5, 0.5], ["Ge", "1d", 0, 0, 0.5], ["Ge", "2g", 0, 0.5, 0.8573]], "relaxed_in": "r²SCAN", "starting_structure": "a calculated one from the Alexandria database"}, "ground_state": {"method": "r²SCAN", "program": "dft", "energy_above_hull_meV_per_atom": 75, "magnetic_order": "none"}, "notes_on_the_results": {"notes": ["The plasma frequency is 3.10 eV in the ab plane and 1.06 along c, with a root mean square of 2.61. On their own k-mesh, these sums have 0.25 states per eV and atom at the Fermi level.", "The resistivity times λ is 31.5 × 10⁻¹⁶ Ω m² in the ab plane and 166 along c, with a harmonic mean of 43.1."]}, "run_times": {"this_property": ["r²SCAN single point with band energies (10 atoms, 196 k-points, bands at 50 k-points): 33 s on 4 vCPUs (AMD EPYC).", "r²SCAN single point with band energies, 21 runs (10 atoms, 196 k-points): from 15 s (bands at 105 k-points) to 73 s (bands at 1,419 k-points) on 16 vCPUs (AMD EPYC), summing to 17 min.", "BoltzTraP2, band interpolation and Boltzmann transport, 5 runs (10 atoms, 5 bands): from 3 s (50 irreducible k-points) to 18 s (1,560 irreducible k-points) on 4 vCPUs (Intel Xeon), summing to 33 s.", "BoltzTraP2, band interpolation and Boltzmann transport, 2 runs (10 atoms, 5 bands): 77 s (4,158 irreducible k-points) and 12 min (11,352 irreducible k-points) on 32 vCPUs (AMD EPYC).", "Together these used 12 vCPU-hours."]}}